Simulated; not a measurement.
{"formula": "C16H15NO3", "space_group": "P-1", "property": "Bader charges", "method": {"name": "r²SCAN+rVV10, with Bader's analysis of the density", "program": "our DFT code", "known_error": "In our tests on over 100 crystals, our DFT code's and VASP's mean charges of an element differed by 0.01 e in the median, and by about 0.3 e at most, in perchlorates, where our DFT code's match a calculation with all the electrons."}, "notes": ["Sites are numbered by element in the order of the structure's list, and are given only where an element's atoms differ by 0.05 e or more.", "A Bader charge is not an oxidation state: in a salt it's usually smaller, and in an alloy it also counts how the atoms share the space.", "Our own script averages the atoms' charges, and gives any maximum of the density on a bond between two like atoms of a non-metal or metalloid to those atoms.", "The remaining notes are on the crystal's structure and ground state.", "In a crystal of molecules, the gap in r²SCAN+rVV10 was typically 35 to 45% narrower than by G₀W₀ in our tests."], "structure": {"cell": {"a": 6.906, "b": 9.136, "c": 10.013, "alpha": 89.28, "beta": 77.48, "gamma": 70.61}, "sites": [["C", "2i", 0.0064, 0.2892, 0.162], ["C", "2i", 0.0197, 0.7166, 0.0841], ["C", "2i", 0.0432, 0.3447, 0.3846], ["C", "2i", 0.0661, 0.8509, 0.7849], ["C", "2i", 0.0692, 0.2482, 0.775], ["C", "2i", 0.1076, 0.2572, 0.0111], ["C", "2i", 0.1323, 0.3281, 0.2508], ["C", "2i", 0.1632, 0.6832, 0.5841], ["C", "2i", 0.2206, 0.5885, 0.8132], ["C", "2i", 0.2564, 0.6531, 0.0341], ["C", "2i", 0.2599, 0.8266, 0.8472], ["C", "2i", 0.2849, 0.186, 0.7349], ["C", "2i", 0.317, 0.5679, 0.6578], ["C", "2i", 0.3279, 0.1915, 0.9678], ["C", "2i", 0.3876, 0.9479, 0.3724], ["C", "2i", 0.411, 0.1583, 0.8297], ["H", "2i", 0.0301, 0.7328, 0.2984], ["H", "2i", 0.0564, 0.0367, 0.1838], ["H", "2i", 0.1137, 0.37, 0.4642], ["H", "2i", 0.231, 0.6811, 0.4748], ["H", "2i", 0.2217, 0.4787, 0.8572], ["H", "2i", 0.2228, 0.9078, 0.9357], ["H", "2i", 0.2838, 0.3415, 0.2083], ["H", "2i", 0.263, 0.9279, 0.4492], ["H", "2i", 0.318, 0.5309, 0.0573], ["H", "2i", 0.328, 0.7154, 0.0898], ["H", "2i", 0.3489, 0.4495, 0.618], ["H", "2i", 0.3841, 0.8474, 0.7693], ["H", "2i", 0.3765, 0.07, 0.3741], ["H", "2i", 0.4279, 0.1667, 0.0406], ["H", "2i", 0.4665, 0.5904, 0.6378], ["O", "2i", 0.1235, 0.8399, 0.6388], ["O", "2i", 0.3812, 0.9001, 0.2377], ["O", "2i", 0.41, 0.1458, 0.6054], ["N", "2i", 0.3289, 0.6637, 0.8867]], "relaxed_in": "r²SCAN+rVV10", "starting_structure": "a measured one from the Crystallography Open Database"}, "values": {"mean_charges_e": {"C": 0.22, "H": 0.05, "O": -1.11, "N": -1.04}, "charges_of_unlike_sites_e": {"C1": 0.02, "C2": -0.03, "C3": -0.08, "C4": 0.49, "C5": 0.02, "C6": -0.03, "C7": -0.08, "C8": 0.47, "C9": 0.33, "C10": 0.35, "C11": 0.29, "C12": 0.47, "C13": -0.01, "C14": 0.0, "C15": 0.91, "C16": 0.46, "H1": 0.06, "H2": 0.07, "H3": 0.05, "H4": 0.03, "H5": 0.05, "H6": 0.03, "H7": 0.08, "H8": 0.13, "H9": 0.05, "H10": 0.04, "H11": 0.03, "H12": 0.02, "H13": 0.07, "H14": 0.07, "H15": 0.02}, "mean_basin_volumes_Å3": {"C": 8.5, "H": 6.3, "O": 14.7, "N": 11.1}}, "ground_state": {"method": "r²SCAN+rVV10", "program": "our DFT code", "energy_above_hull_meV_per_atom": 255, "magnetic_order": "none"}, "notes_on_the_results": {"notes": ["The remaining notes are on the crystal's structure and ground state.", "Its volume ends 5% smaller than in the measured structure from which it began. The calculation leaves out thermal and zero-point expansion."]}, "run_times": {"this_property": ["Our DFT code, r²SCAN+rVV10 single point with Bader charges (70 atoms, 84 k-points): 55 s on 16 vCPUs (Intel Xeon)."]}}